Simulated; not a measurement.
{"what": "The passage of one Ca atom through monolayer 1H-TaS₂ with one S vacancy in the upper face.", "series": ["Metals through monolayer 1H-TaS₂ with one S vacancy in the upper face (the metal changes)", "Ca through openings in monolayer 1H-TaS₂ (the opening changes)", "Ca through sheets with one chalcogen vacancy in the upper face (the sheet changes)"], "method": "Plane-wave PAW DFT in our DFT code, with a smooth cutoff about 330 eV, Gaussian smearing of 0.1 eV, a dipole correction and a search for lower electronic states at each minimum and top. Structures, and every value that names no other method, are from rev-vdW-DF2 on a shifted 2×2 k-mesh, at its own lattice constant. The values of r²SCAN+rVV10, RPBE are single points at those structures, and not their own minima or saddles. RPBE has no dispersion. In our tests r²SCAN+rVV10 made cells of this sheet magnetic with no guest, which is probably false and makes that method's values noisy. Each value under energies includes the change that rev-vdW-DF2 gave on a shifted 4×4 k-mesh. The periodic cell is neutral, with one guest, and the sheet free-standing, with no substrate, metal film or field. Energies are static, with no zero-point or thermal terms, and with collinear spin and no spin–orbit coupling.", "search": "The learned potential PET-MAD-S 1.6 proposed the structures: it dropped the atom on up to ten spots of each face (or of one, where they're alike) and put it at 16 random places in the sheet, all within 2.5 Å of the defect's middle, and relaxed 14 ways through, of which 2 had their minima relaxed in DFT. The minima and tops given here were then relaxed in rev-vdW-DF2, with every atom free and the cell fixed, the tops by a climbing elastic band. The atom was also dropped into the widest channel in rev-vdW-DF2 itself. The path is the lowest over all those hops, which may be joined through copies by symmetry. Hops that looked far lower than the highest weren't climbed. No path was tried on which the atom stays behind in place of one of the sheet's, so a lower route may exist. The landings and the path were chosen on the coarser k-mesh. In choosing the deepest minimum, one more within 0.15 eV of the lowest was also compared on the finer one.", "lab_check": "The barriers are unchecked, as we found no measured one for a metal's passage through a known opening. Against related measurements, mostly on supported sheets or bulk crystals, r²SCAN+rVV10 missed two of our marks. Taking a top under the free atom's energy plus 0.3 eV as passable, it gave 4 of 5 reported outcomes (3 of them inferred with DFT's help), but not the only one that was blocked, Au at bilayer silica. For K on graphene it gave a binding 46% (0.46 eV) stronger, and a height just over 7% lower, than those on graphite, against marks of 25% and 7%. It met our marks on 6 bond lengths in graphene's holes (1.2% off on average; 4 are EXAFS fits of N-doped carbon powders) and on adatoms' sites and magnetism (5 of 6 right, but not Co's site).", "known_errors": "The search can miss a lower path or minimum. A second one, with other random starts and twice the effort, moved 5 of 58 random cases' barriers by over 0.1 eV: one down by 0.4 eV (53%), and four up by 8 to 14%. Another learned potential led DFT to a barrier over 0.1 eV lower in 2 of 27 (by 4 to 5%), and to such a deeper minimum in 1 of 28 (by 7% of its binding). Cells about twice as large moved 10 barriers by 0.05 eV on average (1.5% of their mean, but 45% of the smallest), and their binding energies by up to 7%, though the cases that depend most on the k-mesh weren't among them. In 4 cases VASP, on the same structures, differed by up to 0.02 eV in the barrier (at most 8%) and up to 0.13 eV in the binding energy (29% of that one).", "definitions": "A minimum counts if the guest has pulled none of the sheet's atoms from its place and lies within 3.3 Å of the defect's axis, or else only where no other was found. A landing is the lowest such one that an atom dropped from that side relaxed into, which can lie within the sheet, or at which the proposed paths stopped at over 2.1 Å from the middle on that side, if the way from there has the same top. A barrier is the path's top over that landing, so it leaves out the energy to get away again afterwards. The binding energy is the free atom's and the empty sheet's, less that of the deepest minimum that counts, which needn't lie on the path. A height is over the sheet's middle plane, as that lies about the atom. The solid metal is fcc Ca.", "empty_sheet": {"cell": "Ta16S31", "unstrained_lattice_constant_A": 3.325, "faces_are_alike": false, "widest_straight_channel_radius_to_the_nuclei_A": 1.9, "cell_moment_muB": {"rev-vdW-DF2": 0.0, "r²SCAN+rVV10": 0.07, "RPBE": 0.0}, "work_function_of_the_upper_face_eV": 5.92, "about": "This is the lowest form that was found from starts near the plain cut. One whose atoms have hopped to other sites could be lower.", "largest_move_as_the_opening_relaxed_A": 0.66}, "free_atom_moment_muB": {"rev-vdW-DF2": 0.0, "r²SCAN+rVV10": 0.0, "RPBE": 0.0}, "energies": {"barrier_from_above_eV": {"rev-vdW-DF2": 4.27, "r²SCAN+rVV10": 4.48, "RPBE": 4.15}, "barrier_from_below_eV": {"rev-vdW-DF2": 4.27, "r²SCAN+rVV10": 4.49, "RPBE": 4.14}, "binding_energy_eV": {"rev-vdW-DF2": 4.06, "r²SCAN+rVV10": 4.54, "RPBE": 3.5}, "top_over_the_free_atom_eV": {"rev-vdW-DF2": 0.21, "r²SCAN+rVV10": -0.06, "RPBE": 0.65}, "deepest_minimum_over_the_solid_metal_eV": {"rev-vdW-DF2": -2.19}, "top_over_the_solid_metal_eV": {"rev-vdW-DF2": 2.08}, "deepest_minimum_over_an_adatom_on_the_perfect_sheet_eV": {"rev-vdW-DF2": 0.75, "r²SCAN+rVV10": 0.45, "RPBE": 0.68}, "top_over_an_adatom_on_the_perfect_sheet_eV": {"rev-vdW-DF2": 5.02, "r²SCAN+rVV10": 4.94, "RPBE": 4.83}}, "rates": {"about": "log₁₀ of the passages a second of an atom at the upper landing, by Arrhenius's law with an assumed, and not calculated, attempt frequency of 10¹³ per second. It leaves out getting away on the far side, and the atom's leaving by easier ways.", "at_100_C": {"rev-vdW-DF2": -44.7, "r²SCAN+rVV10": -47.5, "RPBE": -43.1, "spread_in_decades": 4.5}, "at_400_C": {"rev-vdW-DF2": -19.0, "r²SCAN+rVV10": -20.5, "RPBE": -18.1, "spread_in_decades": 2.5}}, "landing_from_above": {"nearest_neighbours_A": {"S": [2.59, 2.59, 2.63], "Ta": [3.55, 3.56]}, "guest_hirshfeld_moment_muB": 0.0, "guest_bader_charge_e": 1.46, "largest_move_of_a_sheet_atom_A": 1.6, "cell_moment_muB": {"rev-vdW-DF2": 0.0, "r²SCAN+rVV10": 0.39, "RPBE": 0.0}, "work_function_of_the_upper_face_eV": 4.57}, "landing_from_below": {"height_A": -3.0, "nearest_neighbours_A": {"S": [2.59, 2.59, 2.63], "Ta": [3.55, 3.56]}, "guest_hirshfeld_moment_muB": 0.0, "guest_bader_charge_e": 1.46, "largest_move_of_a_sheet_atom_A": 0.16, "cell_moment_muB": {"rev-vdW-DF2": 0.0, "r²SCAN+rVV10": 0.29, "RPBE": 0.0}, "work_function_of_the_upper_face_eV": 5.82}, "top_of_the_path": {"height_A": 0.33, "nearest_neighbours_A": {"S": [2.51, 2.53, 2.6, 2.76, 2.91], "Ta": [3.24, 3.27, 3.31, 3.48]}, "guest_hirshfeld_moment_muB": 0.0, "guest_bader_charge_e": 1.35, "sheet_bonds_opened": ["S–Ta from 2.38 to 4.65 Å", "S–Ta from 2.42 to 4.57 Å", "S–Ta from 2.51 to 4.73 Å", "S–Ta from 2.48 to 4.48 Å"], "sheet_bonds_made": ["S–Ta from 5.11 to 2.56 Å", "S–Ta from 3.92 to 2.48 Å"], "largest_move_of_a_sheet_atom_A": 2.72, "cell_moment_muB": {"rev-vdW-DF2": 0.0, "r²SCAN+rVV10": 0.64, "RPBE": 0.0}, "work_function_of_the_upper_face_eV": 5.45, "energy_of_bending_the_sheet_alone_eV": 5.1}, "lower_minimum_away_from_the_opening": {"under_the_deepest_that_counts_eV": 0.25, "height_A": 3.17, "from_the_axis_A": 3.89, "nearest_neighbours_A": {"S": [2.54, 2.58, 2.58]}}, "path": {"about": "From above to below, in rev-vdW-DF2, without the finer mesh. Energies count from the landing from above, and the images' include the smearing's entropy.", "steps": [{"minimum_eV": 0.0, "height_A": 2.89, "nearest_neighbours_A": {"S": [2.59, 2.59, 2.63], "Ta": [3.55, 3.56]}}, {"hop": "climbed", "top_eV": 3.06, "images_height_A": [2.89, 2.59, 2.49, 2.43, 2.44, 2.54, 2.68, 2.04, 2.73], "images_eV": [0.0, 0.53, 1.15, 1.8, 2.32, 2.89, 3.07, 2.82, 2.8], "images_cell_moment_muB": [0, 0, 0, 0, 0, 0, 0, 0, 0]}, {"minimum_eV": 2.78, "height_A": 2.73, "nearest_neighbours_A": {"S": [2.62, 2.71, 2.76, 2.79], "Ta": [3.46, 3.55]}}, {"hop": "climbed", "top_eV": 4.3, "images_height_A": [2.73, 2.04, 1.35, 0.33, -0.84, -1.95, -2.33, -2.48, -3.0], "images_eV": [2.8, 2.82, 3.7, 4.31, 3.62, 2.06, 1.15, 0.1, 0.0], "images_cell_moment_muB": [0, 0, 0, 0, 0, 0, 0, 0, 0]}, {"minimum_eV": 0.0, "height_A": -3.0, "nearest_neighbours_A": {"S": [2.59, 2.59, 2.63], "Ta": [3.55, 3.56]}}], "crosses_this_far_from_the_axis_A": 1.9, "higher_paths_tops_eV": [4.49]}, "structures": {"about": "Cartesian positions in Å, from rev-vdW-DF2, of the guest and of 24 of the sheet's atoms about its way.", "cell": [[13.302, 0.0, 0.0], [-6.651, 11.52, 0.0], [0.0, 0.0, 17.0]], "empty": ["Ta -1.92 1.11 -0.05", "S 0.00 0.00 -0.91", "Ta -3.37 3.79 0.00", "S -1.64 2.89 1.57", "S -1.68 2.93 -1.62", "Ta 0.00 -2.22 -0.06", "S 1.67 -2.86 1.57", "S 1.70 -2.92 -1.63", "Ta 1.93 1.11 -0.06", "S 3.31 -0.02 1.57", "S 3.38 -0.01 -1.63", "Ta 0.00 3.83 -0.02", "S 1.64 2.88 1.57", "S 1.68 2.93 -1.63", "Ta 3.33 -1.92 -0.02", "Ta -4.97 1.02 0.00", "S -3.32 -0.02 1.57", "S -3.37 -0.01 -1.62", "S -5.01 2.89 1.59", "S -5.02 2.90 -1.59", "Ta -1.61 -4.81 0.00", "Ta -3.32 -1.92 -0.02", "S -1.67 -2.86 1.57", "S -1.70 -2.92 -1.63"], "landing_from_above": ["Ca -1.28 -0.74 2.84", "Ta -1.93 1.14 -0.10", "S 0.03 0.02 0.69", "Ta -3.35 3.81 -0.02", "S -1.65 2.89 1.57", "S -1.66 2.91 -1.66", "Ta 0.02 -2.24 -0.11", "S 1.68 -2.87 1.56", "S 1.70 -2.89 -1.67", "Ta 1.97 1.13 -0.12", "S 3.36 0.00 1.53", "S 3.36 -0.04 -1.69", "Ta -0.01 3.84 -0.05", "S 1.67 2.90 1.53", "S 1.64 2.93 -1.68", "Ta 3.33 -1.92 -0.05", "Ta -4.98 1.00 -0.05", "S -3.41 0.02 1.58", "S -3.35 -0.04 -1.64", "S -5.01 2.90 1.55", "S -5.00 2.90 -1.61", "Ta -1.62 -4.81 -0.05", "Ta -3.36 -1.93 -0.03", "S -1.69 -2.96 1.57", "S -1.72 -2.87 -1.64"], "landing_from_below": ["Ca -1.27 -0.74 -2.90", "Ta -1.93 1.14 0.05", "S 0.03 0.01 -0.75", "Ta -3.35 3.80 -0.04", "S -1.65 2.92 1.60", "S -1.65 2.89 -1.63", "Ta 0.02 -2.25 0.03", "S 1.70 -2.89 1.60", "S 1.68 -2.88 -1.64", "Ta 1.96 1.14 0.05", "S 3.35 -0.04 1.62", "S 3.35 0.00 -1.60", "Ta 0.00 3.84 -0.01", "S 1.65 2.93 1.62", "S 1.68 2.91 -1.60", "Ta 3.32 -1.92 -0.02", "Ta -4.97 1.00 -0.01", "S -3.34 -0.05 1.58", "S -3.41 0.01 -1.64", "S -5.00 2.90 1.55", "S -5.01 2.89 -1.61", "Ta -1.62 -4.82 -0.02", "Ta -3.35 -1.95 -0.04", "S -1.70 -2.88 1.57", "S -1.69 -2.96 -1.65"], "top_of_the_path": ["Ca -1.86 0.13 0.46", "Ta -2.76 3.02 1.70", "S 0.43 -0.36 1.36", "Ta -3.79 3.98 -0.76", "S -0.83 3.30 2.87", "S -1.74 2.72 -0.48", "Ta 0.25 -2.36 -0.07", "S 1.81 -3.19 1.49", "S 1.79 -2.88 -1.78", "Ta 2.02 0.96 0.32", "S 3.65 -0.14 1.63", "S 3.24 -0.04 -1.55", "Ta 0.17 3.89 0.58", "S 1.99 2.85 1.84", "S 1.43 2.69 -1.26", "Ta 3.44 -2.01 -0.08", "Ta -5.18 1.02 -0.10", "S -3.57 0.85 2.19", "S -3.51 -0.12 -1.53", "S -5.19 3.05 1.21", "S -5.22 2.68 -2.04", "Ta -1.61 -4.84 -0.29", "Ta -3.40 -2.37 -0.91", "S -1.85 -2.71 1.09", "S -1.38 -2.92 -2.01"]}, "run_times": ["relaxation with rev-vdW-DF2 in our DFT code (3 atoms): 9 s on 8 vCPUs (AMD EPYC).", "starting structures, relaxed by the learned potential PET-MAD-S 1.6 (47 atoms): 53 s on 4 vCPUs (AMD EPYC).", "rev-vdW-DF2 relaxations in our DFT code, with searches for lower electronic states, 25 runs (47 to 48 atoms): 70 to 368 s each on 16 vCPUs (AMD EPYC, Intel Xeon, Intel Xeon 6975P-C).", "a search for resting places and paths, by the learned potential PET-MAD-S 1.6 (48 atoms): 1,059 s on 8 vCPUs (AMD EPYC).", "rev-vdW-DF2 climbing elastic band in our DFT code, with a search for lower electronic states at its top, 3 runs (48 atoms): 368 to 678 s each on 16 vCPUs (AMD EPYC, Intel Xeon).", "single points in our DFT code, with searches for lower electronic states, by rev-vdW-DF2, r²SCAN+rVV10, RPBE, 6 runs (1 to 48 atoms): 41 to 1,710 s each on 16 vCPUs (AMD EPYC, AMD EPYC 9755, Intel Xeon).", "single points in our DFT code, with searches for lower electronic states, by rev-vdW-DF2 (47 atoms): 98 s on 16 vCPUs (AMD EPYC).", "rev-vdW-DF2 relaxation of the solid metal in our DFT code (1 atoms): 17 s on 8 vCPUs (AMD EPYC)."]}